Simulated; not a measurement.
{"formula": "Y2NiPtSi4", "space_group": "Amm2", "property": "orbital make-up of the electronic states", "method": {"name": "r²SCAN, with Löwdin's projections of the states", "program": "our DFT code", "known_error": "In our tests on 61 crystals, our DFT code and VASP agreed within 0.05 eV on a centre and 1 point on a share nine times in ten, but another choice of orbitals often changes a share by 10 to 60% of itself, and typically moves a centre by 0.1 eV, or by 0.3 for an early metal's d and 0.7 for a metal's p."}, "notes": ["Our DFT code projects the states on free atoms' orbitals, made orthogonal by Löwdin's method, and our own script averages over energy, so counts and shares are approximate.", "A shell's centre is the mean energy of the middle 80% of its filled states, over all its element's atoms, and its marks are the means around their 10% and 90% points. Its count includes its share of the bonds, so a formally empty shell has one too.", "Energies are from the Fermi level, and states are counted down to −12 eV, or −17 for Y 4d and Si 3p. A shell may have gaps between its marks, so its centre is a mean and needn't be a level. Weight in a distant band can pull a mark far out, and the centre too.", "Densities of states are of both spins, and are converged to about 5%, except beside narrow peaks and in dips. Those at the Fermi level are averaged over about 0.1 eV, so beside a steep edge they take in its tail.", "The rest of the states lies in shells that aren't named, such as most elements' outer s, or in no orbital, as between the atoms. Most metals' empty p shells aren't projected on, so their neighbours' counts and shares take in part of that weight.", "The d shell of Y is wide enough to take in part of the neighbours' states, so its weight in the filled states and at the Fermi level can be too high.", "These states are calculated without spin–orbit coupling, which would split Pt 5d."], "values": {"filled_shells": {"Y 4d": {"electrons_per_atom": 2.2, "centre_eV": -2.9, "lower_mark_eV": -8.3, "upper_mark_eV": -0.5}, "Ni 3d": {"electrons_per_atom": 8.9, "centre_eV": -2.72, "lower_mark_eV": -4.1, "upper_mark_eV": -1.4}, "Pt 5d": {"electrons_per_atom": 8.9, "centre_eV": -4.85, "lower_mark_eV": -7.0, "upper_mark_eV": -2.5}, "Si 3p": {"electrons_per_atom": 2.9, "centre_eV": -3.97, "lower_mark_eV": -8.0, "upper_mark_eV": -1.0}}, "states_at_the_fermi_level_per_eV_per_atom": 0.34, "mean_states_per_eV_per_atom_in_ranges_from_the_fermi_level": {"−1.5 to 0 eV": 0.45, "−0.3 to 0 eV": 0.36, "0 to 0.3 eV": 0.31, "0 to 1.5 eV": 0.27}, "shares_at_the_fermi_level_percent": {"Y 4d": 37, "Si 3p": 29, "Ni 3d": 12, "Pt 5d": 6, "the rest": 16}, "states_at_the_fermi_level_per_eV_per_atom_of_its_element": {"Y 4d": 0.51, "Ni 3d": 0.32, "Pt 5d": 0.16, "Si 3p": 0.2}}, "structure": {"cell": {"a": 4.044, "b": 4.04, "c": 16.731}, "sites": [["Y", "2a", 0, 0, 0], ["Y", "2b", 0.5, 0, 0.2057], ["Ni", "2a", 0, 0, 0.7764], ["Pt", "2b", 0.5, 0, 0.4244], ["Si", "2a", 0, 0, 0.3441], ["Si", "2a", 0, 0, 0.6413], ["Si", "2b", 0.5, 0, 0.5663], ["Si", "2b", 0.5, 0, 0.8436]], "relaxed_in": "r²SCAN", "starting_structure": "a calculated one from the Open Quantum Materials Database"}, "ground_state": {"method": "r²SCAN", "program": "our DFT code", "energy_above_hull_meV_per_atom": 11, "magnetic_order": "none"}, "notes_on_the_results": {"notes": ["Within 1.5 eV of the Fermi level the density of states, per eV and atom and averaged over about 0.1 eV, is highest (0.59) at −1.40 eV. Within 1.5 eV of the Fermi level it is lowest (0.20) at +0.55 eV."]}, "run_times": {"this_property": ["Our DFT code, r²SCAN single point with density of states (8 atoms, 9×9×9 k-mesh, 4,624-point k-mesh for the density of states): 61 s on 16 vCPUs (AMD EPYC)."]}}